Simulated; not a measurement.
{"formula": "Cu2HfTe2Se", "space_group": "C2/m", "property": "spin–orbit splittings at the band edges", "method": {"name": "r²SCAN with spin–orbit coupling", "program": "dft", "known_error": "In our tests on 11 semiconductors with no atom heavier than tellurium, r²SCAN's split-off energies were typically 5% under the measured ones (in Carrier and Wei, arXiv:cond-mat/0403409), while its gaps are usually too narrow, and its spin splittings have had only one test against measurement (Sakano et al., arXiv:1205.3005)."}, "notes": ["The bands, and so the gap, were made self-consistent with spin–orbit coupling, with no atom moved.", "The crystal has an inversion, which with time reversal keeps every level twofold, so no band's spins are split.", "Coordinates of k are in the reciprocal axes of the conventional cell.", "The remaining notes are on the crystal's structure and ground state.", "The ground state's two gaps alone don't show whether spin–orbit coupling has inverted the bands.", "r²SCAN puts Cu's and Ag's filled d levels too high, so such a compound's gap is typically 0.6 to 1.1 eV too narrow, and can close."], "caution": "Some of these results are doubtful; see the notes after them.", "structure": {"cell": {"a": 19.804, "b": 3.991, "c": 7.117, "beta": 97.13}, "sites": [["Cu", "4i", 0.0476, 0, 0.1499], ["Cu", "4i", 0.2877, 0, 0.5531], ["Hf", "4i", 0.3452, 0, 0.941], ["Te", "4i", 0.086, 0, 0.8214], ["Te", "4i", 0.4169, 0, 0.6324], ["Se", "4i", 0.2466, 0, 0.2162]], "relaxed_in": "r²SCAN", "starting_structure": "a calculated one from the Open Quantum Materials Database"}, "values": {"r²SCAN_gap_without_the_coupling_eV": 0.19, "r²SCAN_gap_with_the_coupling_eV": 0.12, "valence_top_at": "Γ", "conduction_bottom_at": "zone-boundary point k = (0, 0, 0.5)", "valence_spin_splitting_meV": 0, "valence_spin_splitting_coefficient_α_eV_Å": 0, "conduction_spin_splitting_meV": 0, "conduction_spin_splitting_coefficient_α_eV_Å": 0}, "ground_state": {"method": "r²SCAN", "program": "dft", "energy_above_hull_meV_per_atom": 66, "magnetic_order": "none"}, "notes_on_the_results": {"notes": ["In so narrow a gap the coupling may have inverted the bands, which this calculation doesn't check.", "Without the coupling, neither edge is a threefold level that lies clear of the other bands, so no split-off energy is given."]}, "run_times": {"this_property": ["r²SCAN+SOC single point with band energies (12 atoms, 60 k-points, with a search for the band edges over many further k-points): 41 s on 16 vCPUs (Intel Xeon)."]}}